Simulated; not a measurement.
{"formula": "CsRbCN2", "space_group": "Cm", "property": "orbital make-up of the electronic states", "method": {"name": "r²SCAN, with Löwdin's projections of the states", "program": "our DFT code", "known_error": "In our tests on 61 crystals, our DFT code and VASP agreed within 0.05 eV on a centre and 1 point on a share nine times in ten, but another choice of orbitals often changes a share by 10 to 60% of itself, and typically moves a centre by 0.1 eV, or by 0.3 for an early metal's d and 0.7 for a metal's p."}, "notes": ["Our DFT code projects the states on free atoms' orbitals, made orthogonal by Löwdin's method, and our own script averages over energy, so counts and shares are approximate.", "A shell's centre is the mean energy of the middle 80% of its filled states, over all its element's atoms, and its marks are the means around their 10% and 90% points. Its count includes its share of the bonds, so a formally empty shell has one too.", "What a shell has below the lowest energy that is counted, as in the 2s bands of N, O and F, is left out, so its count can be short.", "Energies are from the valence-band top, and states are counted down to −12 eV, or −17 for Cs 5p and Rb 4p. A shell may have gaps between its marks, so its centre is a mean and needn't be a level. Weight in a distant band can pull a mark far out, and the centre too.", "The shares of the highest filled and the lowest empty state are means over any states that are degenerate with them. Those within 0.3 eV can differ, since a flatter band nearby can outweigh that state.", "The empty d shell of Cs isn't projected on, so the other atoms' shares take in part of that weight.", "These states are calculated without spin–orbit coupling, which would split Cs 5p and Rb 4p.", "The remaining notes are on the crystal's structure and ground state.", "The gap in r²SCAN is typically 20 to 30% too narrow, by our tests."], "caution": "Some of these results are doubtful; see the notes after them.", "values": {"filled_shells": {"Cs 5p": {"electrons_per_atom": 5.9, "centre_eV": -8.37, "lower_mark_eV": -8.6, "upper_mark_eV": -7.4}, "Rb 4p": {"electrons_per_atom": 6.0, "centre_eV": -11.25, "lower_mark_eV": -11.4, "upper_mark_eV": -11.1}, "C 2p": {"electrons_per_atom": 2.0, "centre_eV": -4.3, "lower_mark_eV": -5.3, "upper_mark_eV": -4.1}, "N 2p": {"electrons_per_atom": 4.1, "centre_eV": -2.51, "lower_mark_eV": -5.1, "upper_mark_eV": -0.2}}, "shares_within_0.3_eV_of_the_valence_band_top_percent": {"N 2p": 95, "the rest": 5}, "shares_within_0.3_eV_of_the_conduction_band_bottom_percent": {"C 2p": 1, "N 2p": 1, "the rest": 98}, "shares_of_the_highest_filled_state_percent": {"N 2p": 95, "the rest": 5}, "shares_of_the_lowest_empty_state_percent": {"N 2p": 1, "the rest": 99}}, "structure": {"cell": {"a": 6.283, "b": 6.169, "c": 6.134, "beta": 108.14}, "sites": [["Cs", "2a", 0, 0, 0], ["Rb", "2a", 0.3581, 0, 0.578], ["C", "2a", 0.6714, 0, 0.2892], ["N", "2a", 0.5221, 0, 0.1021], ["N", "2a", 0.8219, 0, 0.4763]], "relaxed_in": "r²SCAN", "starting_structure": "a calculated one from the Open Quantum Materials Database"}, "ground_state": {"method": "r²SCAN", "program": "our DFT code", "energy_above_hull_meV_per_atom": 13, "magnetic_order": "none"}, "notes_on_the_results": {"notes": ["The highest energy at which Cs 5p holds most of the states is −8.03 eV, and the next band begins 2.85 eV above that. The highest energy at which Rb 4p holds most of the states is −11.08 eV, and the next band begins 2.35 eV above that.", "The rest of the states lies in shells that aren't named, such as most elements' outer s, or in no orbital, as between the atoms. At the conduction-band bottom it is so large that the named shells are a poor description. Most metals' empty p shells aren't projected on, so their neighbours' counts and shares take in part of that weight."]}, "run_times": {"this_property": ["Our DFT code, r²SCAN single point with density of states (5 atoms, 180 k-points, 1,690-point k-mesh for the density of states): 12 s on 16 vCPUs (Intel Xeon)."]}}